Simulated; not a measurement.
{"formula": "Sc8C3OSe3", "space_group": "R-3m", "property": "plasma frequency and Fermi velocity", "method": {"name": "r²SCAN", "program": "The DFT code and BoltzTraP2 26.3.1", "known_error": "In our tests on 28 metals, its plasma frequencies missed the measured ones by 13% in the median and were mostly too high, most of all in the magnets Fe and FeSn, at 1.7 and 2.6 times the measured."}, "notes": ["BoltzTraP2 interpolated the bands from 111 irreducible k-points. The sums over the Fermi surface are at 300 K, without spin–orbit coupling. The plasma frequency is Drude's, unscreened. All electrons are taken to have one mean free path λ, which isn't calculated. Correlations that make electrons heavier are left out."], "values": {"plasma_frequency_eV": 2.58, "rms_fermi_velocity_1e5_m_per_s": 3.3, "resistivity_times_mean_free_path_1e-16_ohm_m2": 26.6, "lowest_plasma_frequency_eV": 1.75, "highest_plasma_frequency_eV": 2.91, "resistivity_times_mean_free_path_along_best_axis_1e-16_ohm_m2": 21.1, "resistivity_times_mean_free_path_along_worst_axis_1e-16_ohm_m2": 54.7}, "structure": {"cell": {"a": 6.89, "c": 18.128}, "sites": [["Sc", "6c", 0, 0, 0.2325], ["Sc", "18h", 0.1616, 0.8384, 0.0997], ["C", "9d", 0.5, 0, 0.5], ["O", "3b", 0, 0, 0.5], ["Se", "9e", 0.5, 0, 0]], "relaxed_in": "r²SCAN", "starting_structure": "a calculated one from the Alexandria database"}, "ground_state": {"method": "r²SCAN", "program": "dft", "energy_above_hull_meV_per_atom": 50, "magnetic_order": "none"}, "notes_on_the_results": {"notes": ["The plasma frequency is 2.91 eV in the ab plane and 1.75 along c, with a root mean square of 2.58. On their own k-mesh, these sums have 0.39 states per eV and atom at the Fermi level.", "The resistivity times λ is 21.1 × 10⁻¹⁶ Ω m² in the ab plane and 54.7 along c, with a harmonic mean of 26.6."]}, "run_times": {"this_property": ["r²SCAN single point with band energies, 3 runs (15 atoms, 6×6×6 k-mesh): from 8 s (bands at 44 k-points) to 30 s (bands at 320 k-points) on 16 vCPUs (AMD EPYC), summing to 52 s.", "BoltzTraP2, band interpolation and Boltzmann transport, 2 runs (15 atoms, 4 bands): 3 s (44 irreducible k-points) and 3 s (111 irreducible k-points) on 4 vCPUs (AMD EPYC).", "Together these used 14 vCPU-minutes."]}}